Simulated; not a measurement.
{"formula": "TlCdFe2I8", "space_group": "P1", "property": "electric field gradients and quadrupole couplings", "method": {"name": "r²SCAN+U+rVV10 (U = 2.5 eV on Fe)", "program": "dft", "known_error": "In our tests on 74 crystals, none a known magnet or with a U, 83 quadrupole couplings lay typically 10% from the measured ones, but small ones can be far off, and in four salts with nearly degenerate d orbitals Fe's Mössbauer splittings were mostly 1.6 to 3 times too large."}, "notes": ["The gradients are for atoms at rest. Vzz is the tensor's principal value of largest size. A coupling is the size of eQVzz/h, for the isotope's tabulated quadrupole moment Q (Stone, IAEA, INDC(NDS)-0833, 2021). A site's number counts its element's sites in the structure's order.", "Spin–orbit coupling is left out, which can move the gradients at and beside Tl and I. In our tests it moved some heavy elements' by next to nothing, and Bi's in Bi₂Se₃ by over half.", "We haven't compared a gradient at Tl with measurement, so the known error doesn't cover it.", "The gradients are those of the magnetic state, whose order, uneven filling of the orbitals or slight distortion can give a site a gradient or an asymmetry that the structure's symmetry forbids. Where it makes a site's atoms differ, the largest is given. An NQR line leaves out the hyperfine field of that order, which would split it.", "The remaining notes are on the crystal's structure and ground state.", "In our tests on five chlorides and bromides, the gap in r²SCAN with a U was up to 1.5 eV too narrow.", "With spin–orbit coupling a gap in r²SCAN+U+rVV10 is usually too narrow, so it needn't be nearer the real one than the gap without.", "r²SCAN+U+rVV10 can choose the wrong magnetic order, or give one to a crystal that really has none.", "With a U, an order of the d orbitals can distort a crystal far more than it really does."], "caution": "Some of these results are doubtful; see the notes after them.", "values": {"sites": {"Tl": {"Vzz_1e21_V_per_m2": -8.11, "asymmetry": 0.24}, "Cd": {"Vzz_1e21_V_per_m2": -3.28, "asymmetry": 0.58}, "Fe1": {"Vzz_1e21_V_per_m2": 15.1, "asymmetry": 0.65}, "Fe2": {"Vzz_1e21_V_per_m2": -2.46, "asymmetry": 0.49}, "I1": {"Vzz_1e21_V_per_m2": 33.4, "asymmetry": 0.51, "Vzz_axis": "at 12° to its shortest bond (to Fe)", "isotope": "127I", "quadrupole_coupling_size_MHz": 555, "highest_NQR_line_MHz": 159}, "I2": {"Vzz_1e21_V_per_m2": -33.7, "asymmetry": 0.7, "Vzz_axis": "at 90° to its shortest bond (to Fe)", "isotope": "127I", "quadrupole_coupling_size_MHz": 561, "highest_NQR_line_MHz": 156}, "I3": {"Vzz_1e21_V_per_m2": 26.4, "asymmetry": 0.83, "Vzz_axis": "at 34° to its shortest bond (to Fe)", "isotope": "127I", "quadrupole_coupling_size_MHz": 440, "highest_NQR_line_MHz": 120}, "I4": {"Vzz_1e21_V_per_m2": 28.0, "asymmetry": 0.47, "Vzz_axis": "towards a neighbouring Fe", "isotope": "127I", "quadrupole_coupling_size_MHz": 466, "highest_NQR_line_MHz": 134}, "I5": {"Vzz_1e21_V_per_m2": 31.2, "asymmetry": 0.24, "Vzz_axis": "towards a neighbouring Fe", "isotope": "127I", "quadrupole_coupling_size_MHz": 519, "highest_NQR_line_MHz": 154}, "I6": {"Vzz_1e21_V_per_m2": 33.7, "asymmetry": 0.4, "Vzz_axis": "towards a neighbouring Fe", "isotope": "127I", "quadrupole_coupling_size_MHz": 561, "highest_NQR_line_MHz": 163}, "I7": {"Vzz_1e21_V_per_m2": 33.6, "asymmetry": 0.72, "Vzz_axis": "at 19° to its shortest bond (to Fe)", "isotope": "127I", "quadrupole_coupling_size_MHz": 559, "highest_NQR_line_MHz": 155}, "I8": {"Vzz_1e21_V_per_m2": 25.1, "asymmetry": 0.72, "Vzz_axis": "at 32° to its shortest bond (to Fe)", "isotope": "127I", "quadrupole_coupling_size_MHz": 418, "highest_NQR_line_MHz": 116}}}, "structure": {"cell": {"a": 7.124, "b": 7.134, "c": 9.966, "alpha": 85.39, "beta": 85.77, "gamma": 71.17}, "sites": [["Tl", "1a", 0, 0, 0], ["Cd", "1a", 0.018, 0.9818, 0.4721], ["Fe", "1a", 0.3742, 0.3419, 0.2634], ["Fe", "1a", 0.6207, 0.5899, 0.7122], ["I", "1a", 0.2354, 0.7105, 0.7127], ["I", "1a", 0.2557, 0.2297, 0.5048], ["I", "1a", 0.2744, 0.7435, 0.2636], ["I", "1a", 0.3143, 0.2601, 0.0242], ["I", "1a", 0.7176, 0.67, 0.9335], ["I", "1a", 0.7336, 0.2072, 0.7058], ["I", "1a", 0.7509, 0.7287, 0.4922], ["I", "1a", 0.7742, 0.2572, 0.2701]], "relaxed_in": "r²SCAN+U+rVV10 (U = 2.5 eV on Fe)", "starting_structure": "a calculated one from the Alexandria database"}, "ground_state": {"method": "r²SCAN+U+rVV10", "program": "dft", "energy_above_hull_meV_per_atom": 94, "magnetic_order": "antiferromagnetic"}, "notes_on_the_results": {"notes": ["By Löwdin's projections, I2's p orbital along the axis of Vzz holds 1.95 electrons, and the two across it 1.78 each on average; I6's p orbital along the axis of Vzz holds 1.68 electrons, and the two across it 1.86 each on average; I7's p orbital along the axis of Vzz holds 1.68 electrons, and the two across it 1.87 each on average. These counts move charge from anions to cations, so they compare only between sites with like neighbours, and to about 0.03 electron. In our tests an imbalance of under 0.2 electron followed the gradient poorly.", "Where the asymmetry is near 1, Vzz's sign and axis say little.", "The remaining notes are on the crystal's structure and ground state.", "The crystal's relaxation began in space group C2/m with 12 atoms in the primitive cell, and didn't keep that symmetry.", "The electrons with a U may settle in several states, and this is the lowest that a search found in this cell.", "The ground state's band edges weren't searched for again with spin–orbit coupling, so its gap with that may be too wide."]}, "run_times": {"this_property": ["r²SCAN+U+rVV10 single point with electric field gradients (24 atoms, 48 k-points, spin-polarised): 5.3 min on 16 vCPUs (Intel Xeon).", "r²SCAN+U+rVV10 single point (24 atoms, 48 k-points, spin-polarised): 8.2 min on 16 vCPUs (Intel Xeon).", "Together these used 3.6 vCPU-hours."]}}